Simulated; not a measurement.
{"property": "hyperfine couplings of a paramagnetic defect, as ESR and ENDOR would see them", "host": "4H-SiC", "formula": "SiC", "defect": "an interstitial C next to an interstitial C", "symbol": "C_i–C_i", "charge": 1, "spin_S": "1/2", "method": "Every coupling is calculated by DFT, and not measured, in the plane-wave PAW program VASP 6.6.1 (a patched build), with the tensors as in Szász, Hornos, Marsman and Gali (Phys. Rev. B 88, 075202). Each is under its method's name: the screened hybrid HSE06; DD-PBE0, an unscreened hybrid with a share of 1/ε∞ = 0.151 of exact exchange (with ε∞ from r²SCAN in our DFT code); the meta-GGA r²SCAN; or the GGA PBEsol. With less exact exchange a trapped carrier tends to spread further. The cell has 160 sites, on r²SCAN's lattice from our DFT code, with the Γ point alone, a cutoff of 400 eV and the PAW files C and Si_GW. The starting structure and the spin came from an earlier search over sites, shapes and spins, in r²SCAN and HSE06 in our DFT code. HSE06 relaxed it at that spin, aiming at forces under 0.05 eV/Å. Each method was then made self-consistent at that one structure and spin, from HSE06's orbitals. To show the one k-point's error, which is probably smaller in the hybrids, PBEsol was also run on a 2×2×2 Monkhorst–Pack mesh. The contact term includes VASP's perturbative term for the core's polarisation at C, which VASP finds with a GGA's potential in every method. It leaves out the frozen core's polarisation at Si. The calculation is scalar-relativistic, with no spin–orbit coupling, and so has no g shift and no orbital term. It has no vibrations either. Nuclear spins, moments and abundances are from EasySpin's table, after Stone (IAEA INDC(NDS)-0658 and 0650).", "lab_check": "For nuclei other than transition-metal guests' own, the method passed its check against 73 measured couplings of 45 centres: HSE06's median error in a coupling's size was 7%, with 65 within 30%. DD-PBE0's was 7%, r²SCAN's 10% and PBEsol's 19%. HSE06's median error in 16 measured quadrupole couplings' sizes was 8%, and 58 of 71 centres had the point group of their source's model. Signs weren't checked, and many of the measured values were read from abstracts or from others' tables. Another 8 measured centres have no finished calculation.", "known_error": "In tests in HSE06 on a few centres, the largest coupling of the atom with the most spin changed by up to 7% in a cell twice as large (5 centres, in SiC, AlN, Si₃N₄ and HfO₂), by up to 3% with a higher cutoff and finer grids (9 centres), and by under 1% when relaxed further (10). In the first two of those tests, weaker couplings changed by up to 11% and 6%. All of those were at the Γ point. For five more centres in smaller cells of InGaZnO₄, In₂O₃ and ZnO, three of them at a mean-value point, the higher cutoff and finer grids changed none by over 4%. In narrower gaps the spin reaches further, and the errors are larger: for Se⁺ in Si, in PBEsol, 512 sites on a mesh changed the nearest Si's coupling by about 20%, and a weaker one by over a factor of two. Each PAW file was tested on a few small radicals or free ions, against all-electron X2C in PySCF in the same functional, with the coupling's operator by our own code. Each isotope below has VASP's error in a for the worst test with s-like spin, and for the worst with pure p or d spin, whose a comes from polarisation alone, where there was such a test. Those errors are percentages of the all-electron HSE06 value, and a positive one lies on the side away from zero. With p or d spin, much of r²SCAN's and PBEsol's difference from HSE06 in a is this error in the core's treatment, so b and the atoms' spins compare the functionals more fairly. The field gradients weren't tested in that way. Quadrupole couplings of B, Zn, Ga, Ge and In may be somewhat off. Searching 61 defects again, with three times the random moves, found a lower state at 7 of their 183 stable charges (4%).", "definitions": "Couplings are for H = S·A·I, with the state's whole spin S, and include the sign of the isotope's magnetic moment. The isotropic part a is the contact term. The axial part b is half of the dipolar principal value of largest size, so an axial tensor has a + 2b along its axis and a − b across it. At g = 2, 28.0 MHz splits a line by 1 mT. Vzz is the electric field gradient's principal value of largest size, and η is |Vxx − Vyy|/|Vzz|. In the methods other than HSE06, b and Vzz are from the principal values whose axes lie nearest to HSE06's. An atom's spin is the net spin, in electrons, of all the space that is nearer to it than to any other atom, so a vacancy's is shared among its neighbours. The parts by angular momentum are those within its PAW sphere, which misses much of a diffuse orbital and can take in some of a neighbour's. Places are in Å from the defect's middle. They and the axes are in the Cartesian frame of the primitive cell below. A small v is a vacancy.", "structure_in_HSE06": {"in_words": "One C lies between the sites, with 2 C at 1.32 to 1.39 Å and 1 Si at 1.78 Å. One C lies 0.90 Å from a 4-fold site of C, with 2 C at 1.32 to 1.43 Å and 2 Si at 1.81 to 2.06 Å. Those two atoms are 1.32 Å apart. Of the host's other atoms, these have drawn apart: Si–C from 1.88 to 2.86 Å and C–Si from 1.89 to 2.97 Å.", "atoms_as_element_x_y_z_spin": ["C 0.13 0.07 -0.64 0.21", "C -0.13 -0.07 0.64 0.12", "C 1.09 0.63 -1.47 0.10", "C -1.31 -0.76 1.07 0.08", "Si -1.41 -0.81 -0.79 0.06", "Si 1.08 0.63 1.80 0.08", "Si 2.47 -0.43 -0.77 0.01", "Si 0.86 2.36 -0.77 0.01"]}, "spin_on_all_atoms_by_element": {"HSE06": {"C": 0.79, "Si": 0.21}, "DD-PBE0": {"C": 0.78, "Si": 0.22}, "r²SCAN": {"C": 0.78, "Si": 0.22}, "PBEsol": {"C": 0.76, "Si": 0.24}, "PBEsol on the mesh": {"C": 0.76, "Si": 0.24}}, "isotopes": {"¹³C": {"I": "1/2", "γ/2π_MHz/T": 10.708, "natural_abundance_percent": 1.07, "tests_on_radicals": {"with s-like spin": {"all_electron_a_in_HSE06_MHz": 288, "VASP's_error_percent": {"HSE06": 1, "r²SCAN": 9, "PBEsol": 5}}, "with pure p spin": {"all_electron_a_in_HSE06_MHz": 83.2, "VASP's_error_percent": {"HSE06": 5, "r²SCAN": 40, "PBEsol": 19}}, "VASP's_error_in_b_in_HSE06_percent": 3}}, "²⁹Si": {"I": "1/2", "γ/2π_MHz/T": -8.465, "natural_abundance_percent": 4.6832, "tests_on_radicals": {"with s-like spin": {"all_electron_a_in_HSE06_MHz": -416, "VASP's_error_percent": {"HSE06": 1, "r²SCAN": -5, "PBEsol": 2}}, "with pure p spin": {"all_electron_a_in_HSE06_MHz": -145, "VASP's_error_percent": {"HSE06": 3, "r²SCAN": -15, "PBEsol": 8}}, "VASP's_error_in_b_in_HSE06_percent": -1}}}, "about_the_shells": "No symmetry was imposed on the runs. The approximate point group has those of the crystal's operations that keep the nearby atoms within 0.07 Å (0.2 Å in a flexible network, if its bonds match), and the main spins and their couplings within 15%, in HSE06 or on a mesh if one was run. Spins and tensors are averaged over it, since the supercell and its k-point often have less symmetry than the defect. Where they split like nuclei by more than that, the group found is too low. A shell is the nuclei of one element that lie about as far from the defect's middle and whose principal values match within about 5% of the largest, by symmetry or by chance. Its values are their mean, and its place, neighbours and axis are those of one of them. Only the defect's own atoms, those with the most spin and the most strongly coupled are given, and none that lies nearly as close to the defect's image in the next cell. The values are for one frozen structure, whose spin can be gathered on fewer atoms than ESR finds. A real centre that hops or tunnels between like distortions shows their average, and one on another of the host's sites may differ.", "approximate_point_group": "Cs", "shells": [{"nucleus": "¹³C", "count": 1, "role": "the defect's own and the one with the most spin in HSE06", "place_Å": "0.13 0.07 -0.64", "neighbours": "2 C at 1.32 to 1.39 Å and 1 Si at 1.78 Å", "spin_on_each_atom": {"HSE06": 0.209, "DD-PBE0": 0.198, "r²SCAN": 0.197, "PBEsol": 0.174, "PBEsol on the mesh": 0.171}, "spin_in_its_sphere_in_HSE06": {"s": 0.006, "p": 0.142}, "isotropic_a_MHz": {"HSE06": 8.87, "DD-PBE0": 6.24, "r²SCAN": 19.8}, "core's_part_of_a_in_HSE06_MHz": -31.4, "axial_b_MHz": {"HSE06": 26.5, "DD-PBE0": 25.1, "r²SCAN": 25.4, "PBEsol": 21.8, "PBEsol on the mesh": 21.4}, "principal_values_in_HSE06_MHz": [61.9, -17.7, -17.6], "axis_of_b_in_HSE06": "0.69 0.40 0.60"}, {"nucleus": "¹³C", "count": 1, "role": "the defect's own", "place_Å": "-0.13 -0.07 0.64", "from_the_nearest_atom_with_the_most_spin_Å": 1.32, "neighbours": "2 C at 1.32 to 1.43 Å and 2 Si at 1.81 to 2.06 Å", "spin_on_each_atom": {"HSE06": 0.118, "DD-PBE0": 0.117, "r²SCAN": 0.112, "PBEsol": 0.115, "PBEsol on the mesh": 0.111}, "spin_in_its_sphere_in_HSE06": {"p": 0.078}, "isotropic_a_MHz": {"HSE06": -21.1, "DD-PBE0": -18.9, "r²SCAN": -13.8, "PBEsol": -11.3, "PBEsol on the mesh": -10.7}, "core's_part_of_a_in_HSE06_MHz": -18.2, "axial_b_MHz": {"HSE06": 18.2, "DD-PBE0": 17.4, "r²SCAN": 17.6, "PBEsol": 15.5, "PBEsol on the mesh": 15.0}, "principal_values_in_HSE06_MHz": [-42.3, -36.3, 15.3], "axis_of_b_in_HSE06": "0.53 0.30 0.79"}, {"nucleus": "²⁹Si", "count": 1, "place_Å": "-1.41 -0.81 -0.79", "from_the_nearest_atom_with_the_most_spin_Å": 1.78, "neighbours": "5 C at 1.78 to 2.06 Å and 2 Si at 2.64 Å", "spin_on_each_atom": {"HSE06": 0.063, "DD-PBE0": 0.064, "r²SCAN": 0.06, "PBEsol": 0.065, "PBEsol on the mesh": 0.064}, "spin_in_its_sphere_in_HSE06": {"s": 0.007, "p": 0.035, "d": 0.027}, "isotropic_a_MHz": {"HSE06": -55.9, "DD-PBE0": -61.2, "r²SCAN": -69.0, "PBEsol": -74.9, "PBEsol on the mesh": -63.5}, "axial_b_MHz": {"HSE06": -14.9, "DD-PBE0": -14.3, "r²SCAN": -13.6, "PBEsol": -13.0, "PBEsol on the mesh": -13.1}, "principal_values_in_HSE06_MHz": [-85.8, -42.0, -39.9], "axis_of_b_in_HSE06": "0.75 0.43 0.50"}, {"nucleus": "²⁹Si", "count": 1, "place_Å": "1.08 0.63 1.80", "from_the_nearest_atom_with_the_most_spin_Å": 2.68, "neighbours": "4 C at 1.81 to 1.86 Å", "spin_on_each_atom": {"HSE06": 0.075, "DD-PBE0": 0.075, "r²SCAN": 0.076, "PBEsol": 0.073, "PBEsol on the mesh": 0.072}, "spin_in_its_sphere_in_HSE06": {"s": 0.005, "p": 0.053, "d": 0.01}, "isotropic_a_MHz": {"HSE06": -38.1, "DD-PBE0": -37.6, "r²SCAN": -51.8, "PBEsol": -38.8, "PBEsol on the mesh": -37.6}, "axial_b_MHz": {"HSE06": -18.9, "DD-PBE0": -18.6, "r²SCAN": -18.5, "PBEsol": -17.6, "PBEsol on the mesh": -17.4}, "principal_values_in_HSE06_MHz": [-75.9, -19.5, -18.9], "axis_of_b_in_HSE06": "0.80 0.46 0.39"}, {"nucleus": "²⁹Si", "count": 1, "place_Å": "0.81 0.47 -3.33", "from_the_nearest_atom_with_the_most_spin_Å": 2.8, "neighbours": "4 C at 1.86 to 1.89 Å", "spin_on_each_atom": {"HSE06": 0.021, "DD-PBE0": 0.02, "r²SCAN": 0.02, "PBEsol": 0.019, "PBEsol on the mesh": 0.02}, "spin_in_its_sphere_in_HSE06": {"s": 0.004, "p": 0.012, "d": 0.002}, "isotropic_a_MHz": {"HSE06": -34.4, "DD-PBE0": -34.4, "r²SCAN": -36.9, "PBEsol": -35.0, "PBEsol on the mesh": -37.4}, "axial_b_MHz": {"HSE06": -4.66, "DD-PBE0": -4.51, "r²SCAN": -4.36, "PBEsol": -4.05, "PBEsol on the mesh": -4.09}, "principal_values_in_HSE06_MHz": [-43.7, -29.8, -29.6], "axis_of_b_in_HSE06": "0.05 0.03 1.00"}, {"nucleus": "¹³C", "count": 2, "place_Å": "-0.89 -2.40 -1.45", "from_the_nearest_atom_with_the_most_spin_Å": 2.8, "neighbours": "4 Si at 1.80 to 1.90 Å", "spin_on_each_atom": {"HSE06": 0.064, "DD-PBE0": 0.063, "r²SCAN": 0.064, "PBEsol": 0.06, "PBEsol on the mesh": 0.06}, "spin_in_its_sphere_in_HSE06": {"s": 0.004, "p": 0.037}, "isotropic_a_MHz": {"HSE06": 18.3, "DD-PBE0": 17.0, "r²SCAN": 22.1, "PBEsol": 15.6, "PBEsol on the mesh": 12.9}, "core's_part_of_a_in_HSE06_MHz": -7.65, "axial_b_MHz": {"HSE06": 7.19, "DD-PBE0": 7.05, "r²SCAN": 7.28, "PBEsol": 6.54, "PBEsol on the mesh": 6.62}, "principal_values_in_HSE06_MHz": [32.7, 11.3, 11.0], "axis_of_b_in_HSE06": "0.23 0.91 0.35"}, {"nucleus": "¹³C", "count": 1, "place_Å": "-1.31 -0.76 1.07", "from_the_nearest_atom_with_the_most_spin_Å": 2.38, "neighbours": "1 C at 1.43 Å and 3 Si at 1.83 to 1.86 Å", "spin_on_each_atom": {"HSE06": 0.082, "DD-PBE0": 0.08, "r²SCAN": 0.082, "PBEsol": 0.075, "PBEsol on the mesh": 0.073}, "spin_in_its_sphere_in_HSE06": {"s": 0.003, "p": 0.054}, "isotropic_a_MHz": {"HSE06": 9.25, "DD-PBE0": 8.04, "r²SCAN": 15.5, "PBEsol": 6.59, "PBEsol on the mesh": 7.33}, "core's_part_of_a_in_HSE06_MHz": -11.4, "axial_b_MHz": {"HSE06": 9.99, "DD-PBE0": 9.75, "r²SCAN": 10.1, "PBEsol": 8.89, "PBEsol on the mesh": 8.64}, "principal_values_in_HSE06_MHz": [29.2, -1.93, 0.43], "axis_of_b_in_HSE06": "0.79 0.46 0.40"}, {"nucleus": "¹³C", "count": 1, "place_Å": "1.09 0.63 -1.47", "from_the_nearest_atom_with_the_most_spin_Å": 1.39, "neighbours": "1 C at 1.39 Å and 3 Si at 1.88 to 1.89 Å", "spin_on_each_atom": {"HSE06": 0.098, "DD-PBE0": 0.096, "r²SCAN": 0.095, "PBEsol": 0.091, "PBEsol on the mesh": 0.088}, "spin_in_its_sphere_in_HSE06": {"s": 0.002, "p": 0.055}, "isotropic_a_MHz": {"HSE06": 0.42, "DD-PBE0": -0.11, "PBEsol": 0.35, "PBEsol on the mesh": 0.46}, "core's_part_of_a_in_HSE06_MHz": -12.1, "axial_b_MHz": {"HSE06": 11.1, "DD-PBE0": 10.8, "r²SCAN": 11.0, "PBEsol": 9.78, "PBEsol on the mesh": 9.54}, "principal_values_in_HSE06_MHz": [22.6, -11.3, -10.1], "axis_of_b_in_HSE06": "0.77 0.45 0.45"}], "agreement_between_methods": {"about": "Each is against HSE06. The overlap is 1 − Σ|s − s′|/Σ(|s| + |s′|) over all atoms, and is 1 where their spins are the same. The counts and the mean are over the shells above that have a principal value of 5 MHz or more in HSE06, and the mean is of the changes' sizes, in the principal value whose axis lies nearest to that of HSE06's largest.", "DD-PBE0": {"overlap_of_the_atoms'_spins": 0.98, "shells_with_the_same_sign_of_a": "7 of 8", "same_strongest_shell": true, "mean_change_in_the_largest_principal_value_percent": 5}, "r²SCAN": {"overlap_of_the_atoms'_spins": 0.97, "shells_with_the_same_sign_of_a": "8 of 8", "same_strongest_shell": true, "mean_change_in_the_largest_principal_value_percent": 16}, "PBEsol": {"overlap_of_the_atoms'_spins": 0.94, "shells_with_the_same_sign_of_a": "8 of 8", "same_strongest_shell": true, "mean_change_in_the_largest_principal_value_percent": 15}}, "host_crystal": {"space_group": "P6_3mc", "primitive_cell_Å": ["3.0779 0.0000 0.0000", "-1.5390 2.6655 0.0000", "0.0000 0.0000 10.0772"], "supercell_matrix": [[0, 4, 0], [2, -1, -1], [-5, -2, 0]], "nearest_image_Å": 12.3}, "run_times": ["a rough start in PBEsol or PBEsol+U, an HSE06 relaxation, and the couplings in HSE06 and then in the three other methods, and in PBEsol on a mesh, in VASP (162 atoms): 2,609 s on 16 vCPUs (Intel Xeon)."]}